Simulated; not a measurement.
{"formula": "InAlIrO6", "space_group": "P-31c", "property": "refractive index and optical absorption", "method": {"name": "r²SCAN by independent particles, moved to HSE06's gap, without excitons, local fields, phonons or spin–orbit coupling", "program": "dft", "known_error": "We have no test on magnets, and in our tests on 54 other crystals with direct gaps over 1.2 eV, it missed the refractive index measured below the gap by 3% on average."}, "notes": ["Spin–orbit coupling, which is left out, may change the gap and this spectrum.", "The onsets share the error of HSE06's gap. In our one test on a magnet of a 4d or 5d metal HSE06's gap was about 2 eV wider than the measured one, and in 44 magnetic insulators of 3d metals it missed by 0.7 eV on average.", "The remaining notes are on the crystal's structure and ground state.", "The magnetic orders were compared without spin–orbit coupling, which is strong on Ir, and can change which is lowest.", "r²SCAN can choose the wrong magnetic order, or give one to a crystal that really has none."], "caution": "Some of these results are doubtful; see the notes after them.", "structure": {"cell": {"a": 4.991, "c": 9.112}, "sites": [["In", "2b", 0, 0, 0], ["Al", "2c", "1/3", "2/3", 0.25], ["Ir", "2d", "2/3", "1/3", 0.25], ["O", "12i", 0.0054, 0.3606, 0.1373]], "relaxed_in": "r²SCAN", "starting_structure": "a calculated one from the Alexandria database"}, "values": {"refractive_index_at_long_wavelengths": 2.72, "electronic_permittivity": 7.38, "refractive_index_at_589_nm": 3.88, "refractive_index_at_589_nm_by_polarisation": {"across c": 3.98, "along c": 3.68}, "birefringence_at_long_wavelengths": 0.288, "birefringence_at_589_nm": 0.572, "abbe_number": null, "onset_of_direct_absorption_at_1_per_μm_eV": 1.82, "onset_above_band_gap_eV": 0.08, "onset_of_direct_absorption_at_10_per_μm_eV": 1.98, "direct_absorption_at_589_nm_per_μm": 20, "efficiency_of_an_ideal_solar_cell_0.5_μm_thick_by_direct_absorption_percent": 25.3}, "ground_state": {"method": "r²SCAN", "program": "dft", "energy_above_hull_meV_per_atom": 42, "magnetic_order": "antiferromagnetic", "kind_of_order_is_decided_in_this_method": false}, "notes_on_the_results": {"notes": ["Every transition is moved up by 1.12 eV, which makes the least direct gap 1.80 eV, as in HSE06. The band gap in HSE06 is 1.74 eV, and without phonons nothing is absorbed between the two.", "The transition across r²SCAN's least direct gap is forbidden or nearly so: its Kane energy 2|p|²/m is under 0.01 eV. No transition at that point up to 3.0 eV higher has a mean Kane energy of 1 eV.", "The polarisations' onsets lie close together: their spread, from where one reaches 1 per μm to where all do, is 0.04 eV.", "Up to 9 eV, the mean ε₂, smoothed by 0.1 eV, has peaks of 12 at 2.4 eV and 6.0 at 8.1 eV.", "Light of 589 nm lies above the direct gap, so the index there is the real part of a complex one, which we haven't tested and which can change fast with the wavelength. The mean index doesn't rise from 656 nm to 486, where it is 3.67 and 2.46, so it has no Abbe number.", "Sunlight (AM1.5G) offers 21.4 mA/cm² above the band gap of 1.74 eV, of which a film 500 nm thick on a mirror, with no reflection at its front, absorbs 19.2 by direct transitions. With only the radiative loss of a perfect absorber with that gap, a film's efficiency would be 25.3%. That is as uncertain as the absorption near the edge.", "The shift exceeds the gap that it corrects, so the strength of the absorption near the edge is uncertain. Where that absorption is strong, the index is uncertain too, even at long wavelengths. In a magnet one shift for all transitions is crude, and those within an ion's own shell, which colour many such crystals, are missing. Its magnetic order, with its orbitals, has less symmetry than the given structure, and so adds to any difference between polarisations. Domains, or warmth, would average that part out. If p, d or f levels of Ir form a band edge, spin–orbit coupling mixes them, which can brighten a weak or forbidden transition, though not one that parity forbids.", "The order of its spins splits polarisations that the given structure makes alike, so the spread of the onsets is unsure, and the birefringence may owe something to that order.", "HSE06 can hold up moments and open a false gap in a compound of a 4d or 5d metal that is really a metal, as many ruthenates and molybdates are.", "The remaining notes are on the crystal's structure and ground state.", "The magnetic order is undecided, since the states that were compared may fill their orbitals differently.", "Without a U, the gap in r²SCAN of a compound with moments on an open d shell can be several times too narrow."]}, "run_times": {"this_property": ["HSE06 single point with band energies (36 atoms, 20 k-points, bands at 8 k-points, spin-polarised): 2.0 min on 16 vCPUs (AMD EPYC).", "r²SCAN single point with independent-particle optics (36 atoms, 96 k-points, 250 bands, k·p interpolation between the k-points, spin-polarised): 2.0 min on 16 vCPUs (AMD EPYC).", "r²SCAN single point with independent-particle optics (36 atoms, 96 k-points, 1 k-point for the optics, 64 empty bands, spin-polarised): 42 s on 16 vCPUs (AMD EPYC).", "Together these used 75 vCPU-minutes."]}}